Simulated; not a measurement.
{"formula": "CsMgCoH6", "space_group": "P312", "property": "band gap", "method": {"name": "HSE06, without phonons or spin–orbit coupling, but for the values that name the coupling", "program": "dft", "known_error": "In our tests on eight compounds of Cr, Fe, Co or Ni without moments, HSE06's gap was always wider than the measured one, by 0.5 to 2.3 eV, about as much as it lay above plain r²SCAN's."}, "notes": ["If this gap lies between the filled and the empty d levels of Co, HSE06 may overstate it, since in pyrite it sets such levels over 1 eV farther apart than GW does (Zhang and Jiang, 2021, Front. Chem. 9, 747972).", "HSE06's band edges were sought on its k-mesh, at points where the ground state's bands lie at or near their edges, and where its own levels pointed to a narrower gap. So a place that symmetry doesn't fix is usually taken from those bands, and is only rough.", "Coordinates of k are in the reciprocal axes of the conventional cell."], "structure": {"cell": {"a": 4.643, "c": 6.378}, "sites": [["Cs", "1a", 0, 0, 0], ["Mg", "1d", "1/3", "2/3", 0.5], ["Co", "1f", "2/3", "1/3", 0.5], ["H", "6l", 0.405, 0.0722, 0.6466]], "relaxed_in": "r²SCAN", "starting_structure": "a calculated one from the Alexandria database"}, "values": {"band_gap_eV": 4.17, "gap_type": "indirect", "valence_top_at": "near k = (0, 0, 0.33)", "conduction_bottom_at": "Γ", "least_direct_gap_eV": 4.23, "least_direct_gap_at": "Γ", "band_gap_with_spin_orbit_eV": 4.12}, "ground_state": {"method": "r²SCAN", "program": "dft", "energy_above_hull_meV_per_atom": 0, "band_gap_eV": 2.59, "magnetic_order": "none"}, "notes_on_the_results": {"notes": ["The gap with spin–orbit coupling is HSE06's, less the 0.05 eV that the coupling takes from the gap in r²SCAN on this structure."]}, "run_times": {"this_property": ["HSE06 single point with band energies (9 atoms, 81 k-points, bands at 6 k-points): 12 s on 16 vCPUs (AMD EPYC).", "r²SCAN+SOC single point with band energies (9 atoms, 81 k-points, with a search for the band edges over many further k-points): 6 s on 16 vCPUs (AMD EPYC).", "Together these used 4.8 vCPU-minutes.", "Of these, the runs added for a study of the band edges with spin–orbit coupling (methods run: r²SCAN+SOC) used 96 vCPU-seconds.", "A calculation may also rest on runs that weren't added for it."]}}